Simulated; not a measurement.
{"property": "segregation of a dopant, solute or vacancy to a planar fault", "host": "Ir", "host_structure": "fcc", "fault": "intrinsic stacking fault on (1 1 1)", "guest": "Pt on a site of Ir", "series": ["Guests on sites of Ir at the intrinsic stacking fault on (1 1 1) in fcc Ir"], "definition": "A segregation energy is that of the cell with the guest at a site, less that with it at the reference, 12.2 Å from the fault's middle. A negative one means that the fault binds the guest.", "method": "r²SCAN, with plane waves and PAW, in a fixed periodic cell of 132 sites, in which the faults lie 24 Å apart and the guest 9.4 Å from its images. The learned potential PET-MAD, which knows no charge, relaxed 15 starts, with the guest or its neighbours pushed off each site. r²SCAN relaxed every atom, from each ideal site, keeping each start's symmetry. The plane waves faded out smoothly about a cutoff of 570 eV, with Gaussian smearing of 0.2 eV, and energies are taken to zero width. It was relaxed on 4×4×1 k-points, and its energy is on 7×7×2. The DFT code's search for lower electronic states ran on each final structure, on the coarser mesh, and included magnetic ones. PBEsol and RPBE repeated the main sites as single points on r²SCAN's structures, at 330 and 330 eV. The structures were scaled by 0.996 for PBEsol and 1.011 for RPBE, which brings the pure host to that functional's own volume. There is no spin–orbit coupling, and no vibration or temperature. Neighbours are listed out to 3.32 Å, or to 1.22 times the nearest one's distance if that is more.", "known_errors": "No segregation energy has been checked directly. The changes that they imply in an intrinsic fault's energy missed their check against four measured alloys of Cu and Ag, with 5 to 10% of solute: all fell, as measured, but the median error was 75% (8 mJ/m²), and the three of Cu fell too far. Wider or longer cells, or denser k-meshes, moved the energies of ten substitutional solutes in nonmagnetic elemental metals by 0.005 eV (5%) on average, and at most by 0.02. Larger cells weren't tried in compounds. A search with three times the starts and no symmetry changed one of 13 cases drawn at random, none of them an interstitial, by over 0.01 eV. That was Ni in TiN, by 0.06, which can leave its site in several directions. A metal's expansion is an estimate, corrected by the finer mesh's stress and a guessed stiffness, and can differ by 0.05 Å from its relaxed structure's.", "segregation_energy_on_the_site_nearest_the_fault's_middle_eV": {"r2SCAN": -0.039, "PBEsol": -0.029, "RPBE": -0.032}, "agreement": "The methods agree on the sign. They span 0.01, or 30% of their mean size.", "sites": [{"height_ang": -1.12, "segregation_energy_eV": {"r2SCAN": -0.039, "PBEsol": -0.029, "RPBE": -0.032}, "r2SCAN": {"without_the_guest": {"stacking": "hexagonal", "neighbours_ang": "9 Ir at 2.718, 3 Ir at 2.741", "bader_charge_e": -0.02}, "neighbours_ang": "9 Ir at 2.737, 3 Ir at 2.767", "move_off_the_site_ang": 0.0, "bader_charge_e": -0.18, "segregation_on_the_coarser_mesh_eV": -0.057}}, {"height_ang": -3.34, "segregation_energy_eV": {"r2SCAN": 0.039, "PBEsol": 0.035, "RPBE": 0.035}, "r2SCAN": {"without_the_guest": {"stacking": "cubic", "neighbours_ang": "6 Ir at 2.715, 6 Ir at 2.719", "bader_charge_e": 0.02}, "neighbours_ang": "3 Ir at 2.730, 9 Ir at 2.739", "move_off_the_site_ang": 0.01, "bader_charge_e": -0.15, "segregation_on_the_coarser_mesh_eV": 0.012}}, {"height_ang": -5.55, "segregation_energy_eV": {"r2SCAN": 0.011}, "r2SCAN": {"without_the_guest": {"stacking": "cubic", "neighbours_ang": "3 Ir at 2.713, 9 Ir at 2.720", "bader_charge_e": 0.0}, "neighbours_ang": "9 Ir at 2.738, 3 Ir at 2.744", "move_off_the_site_ang": 0.0, "bader_charge_e": -0.17, "segregation_on_the_coarser_mesh_eV": -0.013}}, {"height_ang": -10.0, "segregation_energy_eV": {"r2SCAN": -0.002}, "r2SCAN": {"without_the_guest": {"stacking": "cubic", "neighbours_ang": "12 Ir at 2.719", "bader_charge_e": 0.0}, "neighbours_ang": "12 Ir at 2.740", "move_off_the_site_ang": 0.0, "bader_charge_e": -0.17, "segregation_on_the_coarser_mesh_eV": -0.016}}, {"height_ang": -12.22, "role": "the reference", "stands_at_eV": 0.0, "r2SCAN": {"without_the_guest": {"stacking": "cubic", "neighbours_ang": "12 Ir at 2.719", "bader_charge_e": 0.0}, "neighbours_ang": "12 Ir at 2.740", "move_off_the_site_ang": 0.0, "bader_charge_e": -0.17}}], "change_in_the_fault's_energy_for_each_percent_of_those_sites_mJ_per_m2": {"about": "It's an estimate for dilute guests spread at random, with no segregation. One part sums the energies on the 6 atomic planes of Ir nearest the fault, and is uncertain by about 0.8, from the reference alone. The other is from the clean fault's energies in the DFT code under biaxial strains of ±2%, as each per cent changes the lattice by +0.024%, taken as alike along all axes.", "r2SCAN": 0.2, "its_parts": {"from_the_sites": 0.6, "from_the_lattice": -0.4}}, "relaxation_volume_at_the_reference_from_the_cell's_pressure_r2SCAN_ang3": 1.0, "clean_fault_r2SCAN": {"energy_mJ_per_m2": 437, "expansion_along_the_normal_ang": 0.01, "volume_for_each_site_ang3": 14.22}, "perfect_crystal_r2SCAN": {"space_group": "Fm-3m (225)", "unstrained_cell_to_which_the_indices_refer": {"a_ang": 3.845, "b_ang": 3.845, "c_ang": 3.845, "alpha": 90.0, "beta": 90.0, "gamma": 90.0}, "bulk_modulus_at_fixed_shape_and_sites_GPa": 377}, "structures_r2SCAN": {"about": "The atoms are those nearest the guest, in Å from it, with z along the fault's normal.", "cell_ang": [[8.157, -4.709, 0.0], [0.0, 9.419, 0.0], [0.0, 0.0, 24.431]], "at_a_height_of_-1.12_ang": ["Pt 0.000 0.000 0.000", "Ir 1.367 2.371 0.004", "Ir 2.737 -0.002 0.004", "Ir -1.370 -2.369 0.004", "Ir 1.370 -2.369 0.004", "Ir -2.737 -0.002 0.004", "Ir -1.367 2.371 0.004", "Ir 1.372 0.792 -2.233", "Ir 0.000 -1.585 -2.233", "Ir -1.372 0.792 -2.233", "Ir 1.366 0.789 2.273", "Ir 0.000 -1.578 2.273", "Ir -1.366 0.789 2.273", "Ir -2.713 -1.566 -2.209", "Ir 2.713 -1.566 -2.209", "Ir 0.000 3.133 -2.209", "Ir -2.714 -1.567 2.247", "Ir 2.714 -1.567 2.247", "Ir 0.000 3.134 2.247", "Ir 0.000 0.000 4.462", "Ir -1.360 -0.785 -4.429", "Ir 0.000 1.570 -4.429", "Ir 1.360 -0.785 -4.429", "Ir 1.359 -3.926 -2.213", "Ir -2.720 3.140 -2.213", "Ir 4.078 2.355 0.005", "Ir 0.000 -4.709 0.005", "Ir -4.078 2.355 0.005", "Ir 1.359 -3.925 2.253", "Ir -2.720 3.139 2.253"], "at_the_reference": ["Pt 0.000 0.000 0.000", "Ir 1.369 2.371 0.000", "Ir 2.738 0.000 0.000", "Ir -1.369 -2.371 0.000", "Ir 1.369 -2.371 0.000", "Ir -2.738 0.000 0.000", "Ir -1.369 2.371 0.000", "Ir 1.369 0.791 -2.240", "Ir -1.369 -0.791 2.240", "Ir 1.369 -0.791 2.240", "Ir 0.000 -1.581 -2.240", "Ir 0.000 1.581 2.240", "Ir -1.369 0.791 -2.240", "Ir 2.715 1.567 2.218", "Ir -2.715 -1.567 -2.218", "Ir 0.000 -3.135 2.218", "Ir 2.715 -1.567 -2.218", "Ir -2.715 1.567 2.218", "Ir 0.000 3.135 -2.218", "Ir 4.078 2.355 0.000", "Ir 0.000 4.709 0.000", "Ir 4.078 -2.355 0.000", "Ir 2.720 -3.140 2.222", "Ir 1.359 -3.926 -2.222", "Ir -1.359 3.926 2.222", "Ir -2.720 3.140 -2.222", "Ir 1.361 0.786 4.445", "Ir -1.361 -0.786 -4.445", "Ir 0.000 -1.571 4.445", "Ir 1.361 -0.786 -4.445"]}, "run_times": ["r²SCAN relaxation of the perfect crystal, in the DFT code (1 atoms): 14 s on 8 vCPUs (AMD EPYC).", "r²SCAN relaxation of a fault, with single points of it and of the perfect crystal, in the DFT code, in which at least one calculation stopped for want of memory (11 atoms): 489 s on 16 vCPUs (AMD EPYC).", "a search of a guest's sites and forms on the learned potential PET-MAD (132 atoms): 56 s on 16 vCPUs (AMD EPYC).", "r²SCAN runs of the wide cell without a guest, in the DFT code, 2 runs (132 atoms): 136 to 470 s each on 16 vCPUs (AMD EPYC).", "r²SCAN relaxation and single point of a guest at one site, in the DFT code, 5 runs (132 atoms): 1,706 to 4,003 s each on 16 vCPUs (AMD EPYC).", "PBEsol search for the perfect crystal's volume, in the DFT code (1 atoms): 5 s on 8 vCPUs (AMD EPYC).", "PBEsol single points on r²SCAN's structures, in the DFT code, 3 runs (132 atoms): 442 to 1,014 s each on 16 vCPUs (AMD EPYC).", "RPBE search for the perfect crystal's volume, in the DFT code (1 atoms): 4 s on 8 vCPUs (AMD EPYC).", "RPBE single points on r²SCAN's structures, in the DFT code, 3 runs (132 atoms): 506 to 824 s each on 16 vCPUs (AMD EPYC, Intel Xeon)."]}